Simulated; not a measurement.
{"formula": "Na4MgSi2Se6", "space_group": "C2", "property": "piezoelectric response", "method": {"name": "r²SCAN, from the Berry phases and stresses of strained cells, the Born charges and the vibrations at Γ, at 0 K", "program": "dft", "known_error": "In our tests of r²SCAN on three crystals like wurtzite, d₃₃ was 2 to 20% from the measured one, and a soft crystal's coefficients, or those whose electrons' and atoms' parts largely cancel, can be much further off."}, "notes": ["The coefficients are the independent ones of one domain, in Voigt's notation, with x along a and y in the plane of a and b. e is for a held strain, and d for a free crystal. Both change sign in the inverted crystal.", "The remaining notes are on the crystal's structure and ground state.", "The gap in r²SCAN is typically 20 to 30% too narrow, by our tests."], "caution": "Some of these results are doubtful; see the notes after them.", "values": {"largest_longitudinal_e_C_per_m2": 0.05, "largest_longitudinal_d_pC_per_N": 1.6, "largest_shear_d_pC_per_N": 3.6, "size_of_hydrostatic_d_pC_per_N": 0.3, "largest_longitudinal_g_mV_m_per_N": 17.3, "largest_thickness_coupling_k2_percent": 0.1, "largest_shear_thickness_coupling_k2_percent": 0.3, "largest_clamped_film_e31f_C_per_m2": 0.07, "largest_harvesting_figure_GPa": 0.06, "e_C_per_m2": {"e14": 0.0, "e16": 0.06, "e21": -0.02, "e22": 0.03, "e23": -0.04, "e25": -0.02, "e34": 0.03, "e36": -0.03}, "d_pC_per_N": {"d14": -0.5, "d16": 3.1, "d21": -0.2, "d22": 0.7, "d23": -0.8, "d25": -0.8, "d34": 1.8, "d36": -1.6}, "elastic_constants_GPa": {"C11": 67.4, "C12": 15.9, "C13": 17.6, "C22": 66.1, "C23": 14.6, "C33": 54.5, "C44": 17.1, "C55": 22.3, "C66": 20.3, "C15": -0.7, "C25": 2.9, "C35": -0.2, "C46": 2.6}}, "structure": {"cell": {"a": 7.655, "b": 11.856, "c": 7.052, "beta": 106.79}, "sites": [["Na", "2a", 0, 0, 0], ["Na", "2a", 0, 0.3125, 0], ["Na", "2a", 0, 0.6369, 0], ["Na", "2b", 0, 0.4664, 0.5], ["Mg", "2b", 0, 0.8257, 0.5], ["Si", "4c", 0.1584, 0.1507, 0.5543], ["Se", "4c", 0.2298, 0.9856, 0.7305], ["Se", "4c", 0.2313, 0.8041, 0.2553], ["Se", "4c", 0.2355, 0.6598, 0.7153]], "relaxed_in": "r²SCAN", "starting_structure": "a calculated one from the Materials Project"}, "ground_state": {"method": "r²SCAN", "program": "dft", "energy_above_hull_meV_per_atom": 0, "magnetic_order": "none"}, "notes_on_the_results": {"notes": ["The longitudinal e is largest in size along (x, y, z) = (−0.68, −0.68, 0.29), at −0.05 C/m². Of that, −0.03 comes from the electrons with the atoms held, and −0.02 from the atoms' shifts.", "A plate's most nearly longitudinal thickness vibration has a coupling k² of up to 0.1%, with the plate's normal along (x, y, z) = (−0.63, 0.69, 0.34). Along it, the static permittivity with the cell held is 10.2, and the stiffness against stretching is 57 GPa. A shear thickness vibration's k² is up to 0.3%, with the normal along (x, y, z) = (−0.90, 0.00, 0.43). Its motion is along (x, y, z) = (0.00, 1.00, 0.00), with an e of 0.07 C/m² in size and a stiffness at zero field of 17.6 GPa. The static permittivity along that normal is 10.0.", "In a film that its substrate holds in the plane, the transverse coefficient e₃₁,f, which is the charge on its faces for a stretch in the plane, is up to 0.07 C/m² in size, with the film's normal along (x, y, z) = (−0.69, 0.51, 0.52). With that normal, e₃₁,f is −0.07 C/m² for a stretch along (x, y, z) = (0.64, 0.76, 0.10), against −0.03 for one across that. Of the −0.07, −0.01 comes from the electrons with the atoms held, and −0.06 from the atoms' shifts, to which the vibration at 194 cm⁻¹ (80% Mg and 16% Se, by kinetic energy) gives −0.04. The harvesting figure e₃₁,f²/ε is up to 0.06 GPa, with the normal along (x, y, z) = (−0.68, 0.51, 0.53), where the film's relative permittivity is 10.2.", "In size, the largest longitudinal d is 1.6 pC/N, along (x, y, z) = (−0.66, −0.66, 0.37). The largest voltage coefficient g of a plate with electrodes on its faces, which is d over the free crystal's permittivity, both along its normal, is 17.3 mV m/N, along (x, y, z) = (−0.66, −0.66, 0.37). The largest shear coefficient of any cut is 3.6 pC/N in size, with the field along (x, y, z) = (−0.87, 0.00, 0.49), and the shear in a plane that contains the field. The hydrostatic coefficient, which is the polarisation that an equal pressure on all sides gives, is 0.3 pC/N in size. For a field along the polar axis, in whichever sense gives the larger result, the least of the three principal strain coefficients is −0.7 pC/N. That is no further from zero than its error of 0.8 pC/N, so its sign isn't settled.", "No total e here reaches 0.1 C/m², and two programs' values can differ by 0.02 C/m², so e and the figures that follow from it are rough."]}, "run_times": {"this_property": ["r²SCAN DFPT Γ-point phonons, permittivity and Born charges with their ground state (13 atoms, 30 k-points, further k-points of its own for the field's response): 52 s on 16 vCPUs (AMD EPYC).", "r²SCAN single point with Berry-phase polarisation, 9 runs (13 atoms, 4×4×4 k-mesh): 19 to 36 s each on 4 vCPUs (AMD EPYC), summing to 3.9 min.", "Together these used 29 vCPU-minutes."]}}